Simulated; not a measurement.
{"formula": "CaSc2Pd9", "space_group": "P4/mmm", "property": "plasma frequency and Fermi velocity", "method": {"name": "r²SCAN", "program": "The DFT code and BoltzTraP2 26.3.1", "known_error": "In our tests on 28 metals, its plasma frequencies missed the measured ones by 13% in the median and were mostly too high, most of all in the magnets Fe and FeSn, at 1.7 and 2.6 times the measured."}, "notes": ["BoltzTraP2 interpolated the bands from 1734 irreducible k-points. The sums over the Fermi surface are at 300 K, without spin–orbit coupling. The plasma frequency is Drude's, unscreened. All electrons are taken to have one mean free path λ, which isn't calculated. Correlations that make electrons heavier are left out."], "values": {"plasma_frequency_eV": 4.13, "rms_fermi_velocity_1e5_m_per_s": 3.95, "resistivity_times_mean_free_path_1e-16_ohm_m2": 13.6, "lowest_plasma_frequency_eV": 3.94, "highest_plasma_frequency_eV": 4.22, "resistivity_times_mean_free_path_along_best_axis_1e-16_ohm_m2": 12.9, "resistivity_times_mean_free_path_along_worst_axis_1e-16_ohm_m2": 15.0}, "structure": {"cell": {"a": 4.015, "c": 12.031}, "sites": [["Ca", "1a", 0, 0, 0], ["Sc", "2g", 0, 0, 0.3361], ["Pd", "1c", 0.5, 0.5, 0], ["Pd", "2e", 0, 0.5, 0.5], ["Pd", "2h", 0.5, 0.5, 0.3376], ["Pd", "4i", 0, 0.5, 0.1768]], "relaxed_in": "r²SCAN", "starting_structure": "a calculated one from the Alexandria database"}, "ground_state": {"method": "r²SCAN", "program": "dft", "energy_above_hull_meV_per_atom": 17, "magnetic_order": "none"}, "notes_on_the_results": {"notes": ["The plasma frequency is 4.22 eV in the ab plane and 3.94 along c, with a root mean square of 4.13. On their own k-mesh, these sums have 0.68 states per eV and atom at the Fermi level.", "The resistivity times λ is 12.9 × 10⁻¹⁶ Ω m² in the ab plane and 15.0 along c, with a harmonic mean of 13.6."]}, "run_times": {"this_property": ["r²SCAN single point with band energies (12 atoms, 256 k-points, bands at 50 k-points): 27 s on 4 vCPUs (AMD EPYC).", "r²SCAN single point with band energies, 10 runs (12 atoms, 256 k-points): from 13 s (bands at 115 k-points) to 29 s (bands at 320 k-points) on 16 vCPUs (AMD EPYC), summing to 3.6 min.", "BoltzTraP2, band interpolation and Boltzmann transport, 5 runs (12 atoms, 9 bands): from 8 s (50 irreducible k-points) to 28 s (1,734 irreducible k-points) on 4 vCPUs (AMD EPYC), summing to 65 s.", "Together these used 63 vCPU-minutes."]}}